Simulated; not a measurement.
{"title": "Ag dissolved in Zr", "series": ["Ag in elemental metals, between the sites", "Ag in elemental metals, on the host's site", "Guests in Zr, between the sites", "Guests in Zr, on the host's site"], "method": "Plane-wave PAW DFT in our DFT code, in a neutral periodic cell of the ideal crystal, of fixed size, at 0 K, with no zero-point energy or spin–orbit coupling. The learned potential PET-MAD-S 1.6 proposed starting structures, and gives none of the values. r²SCAN relaxed them with quicker settings: a 2×2×2 k-mesh, a smearing of 0.2 eV, coarser grids, larger cores for a host's late metals, and plane waves that fade out around 390 eV. r²SCAN's energies are single points at those structures, on a 5×5×4 mesh (interpolated from a coarser one) with that cutoff at 450 eV and a search for lower electronic and magnetic states, and are extrapolated from a smearing of 0.1 eV to none. PBEsol, RPBE and optB86b-vdW gave single points on the coarse mesh, with spin only where r²SCAN has moments and with those structures stretched to each one's own lattice, and take r²SCAN's correction for the mesh.", "definitions": "A solution energy is that of putting one guest atom in the crystal, and is positive where that costs energy. The guest comes from face-centred cubic Ag. A removed host atom joins the host. A relaxation volume is by how much the defect would swell the crystal at a fixed shape (which the bulk modulus also assumes), from the cell's pressure. The strain energy is roughly what that swelling would take off the solution energy, and hasn't been taken off. A route's highest saddle includes the making of any vacancy, and so is its activation energy in equilibrium, along its easiest direction. Routes and sites that aren't listed aren't compared, and may be lower.", "known_errors": "These solution energies haven't been checked against measurements. Fast diffusers' activation energies in Ti and Zr were on average 24% off the measured ones. That misses our mark for the values. In metals, solutes' activation energies by vacancies were on average 6% off the measured ones, and their differences 74%. That misses our mark for the differences. In tests, a final mesh 1.6 times as dense moved 9 solution energies by 0.03 eV on average (0.9% of their size, and 0.06 eV at most). Cells of twice the size moved 15 solution energies by 0.05 eV on average (1.4% of their size, and 0.19 eV at most). VASP in our DFT code's place moved 9 solution energies by 0.01 eV on average (0.3% of their size, and 0.03 eV at most).", "host": {"name": "Zr", "structure": "hexagonal close-packed", "space_group": "P6_3/mmc (194)", "r²SCAN lattice constants, Å": [3.245, 3.245, 5.155], "r²SCAN bulk modulus, GPa": 95, "supercell": "96 sites, at least 12.98 Å from their images"}, "sites": {"on the Zr site": {"solution energy, eV": {"r²SCAN": 0.26, "PBEsol": 0.06, "RPBE": 0.16, "optB86b-vdW": 0.08}, "agreement": "r²SCAN, PBEsol, RPBE and optB86b-vdW put it from 0.06 to 0.26 eV, a spread of 77% of r²SCAN's value.", "in r²SCAN": {"guest's nearest atoms' distances, Å": {"Zr": [3.15, 3.15, 3.15, 3.15, 3.15, 3.15, 3.22, 3.22, 3.22, 3.22, 3.22, 3.22]}, "guest's moment, μB": 0.0, "relaxation volume, Å³": -7.8, "those distances in the perfect crystal, Å": {"Zr": [3.19, 3.19, 3.19, 3.19, 3.19, 3.19, 3.24, 3.24, 3.24, 3.24, 3.24, 3.24]}, "guest's distance from the site, Å": 0.0, "largest move of a host atom, Å": 0.07, "strain energy of the fixed cell, eV": 0.01, "atoms around the guest (x y z from it, Å)": "Zr -1.61 -0.93 2.54; Zr 0.00 1.86 2.54; Zr -1.61 -0.93 -2.54; Zr 0.00 1.85 -2.54; Zr 1.61 -0.93 2.54; Zr 1.61 -0.93 -2.54; Zr 3.22 0.05 0.00; Zr -1.57 -2.81 0.00; Zr 1.65 2.77 0.00; Zr 1.57 -2.81 0.00; Zr -1.65 2.77 0.00; Zr -3.22 0.05 0.00"}}, "added, as an interstitial": {"solution energy, eV": {"r²SCAN": 2.39, "PBEsol": 2.31, "RPBE": 2.47, "optB86b-vdW": 2.39}, "agreement": "r²SCAN, PBEsol, RPBE and optB86b-vdW put it from 2.31 to 2.47 eV, a spread of 7% of r²SCAN's value.", "in r²SCAN": {"form": "The guest lies off the sites, 0.79 Å from the nearest. Empty or shared site: Zr (0.8 Å from the guest). An atom of Zr (2.6 Å from the guest) lies off the sites, 2.48 Å from an atom of Zr.", "guest's nearest atoms' distances, Å": {"Zr": [2.56, 2.76, 2.76, 2.78, 2.85, 3.23, 3.24]}, "guest's moment, μB": 0.0, "relaxation volume, Å³": 20.4, "atoms around the guest (x y z from it, Å)": "Zr -2.22 1.28 -0.11; Zr 2.72 0.45 -0.08; Zr 0.97 -2.58 -0.08; Zr 0.97 -0.56 2.55; Zr 0.94 -0.54 -2.64; Zr 0.94 3.10 -0.09; Zr -2.21 -2.36 -0.09; Zr -0.67 2.27 2.51; Zr -2.30 -0.56 2.51", "strain energy of the fixed cell, eV": 0.05}}}, "compared": {"lowest of these sites": {"r²SCAN": "Zr site", "PBEsol": "Zr site", "RPBE": "Zr site", "optB86b-vdW": "Zr site"}, "each route's highest saddle over the guest on its lowest site, eV": {"as an interstitial": {"r²SCAN": 2.45, "PBEsol": 2.5, "RPBE": 2.52, "optB86b-vdW": 2.53}, "by vacancies": {"r²SCAN": 3.05, "PBEsol": 2.95, "RPBE": 2.69, "optB86b-vdW": 2.9}}, "lowest of these routes": {"r²SCAN": "as an interstitial", "PBEsol": "as an interstitial", "RPBE": "as an interstitial", "optB86b-vdW": "as an interstitial"}}, "run_times": ["r²SCAN relaxation of the perfect supercell, in our DFT code (96 atoms): 91 s on 16 vCPUs (AMD EPYC).", "r²SCAN single points at the full cutoff, on the fine mesh with a search for lower electronic states, and on the coarse mesh, in our DFT code, 5 runs (96 to 97 atoms): 688 to 1,265 s each on 16 vCPUs (AMD EPYC, Intel Xeon).", "single points in PBEsol, RPBE, optB86b-vdW, in our DFT code, 3 runs (96 to 97 atoms): 165 to 901 s each on 8 vCPUs (AMD EPYC).", "relaxations of a reference crystal or molecule in each functional, in our DFT code, 4 runs (1 to 2 atoms): 7 to 16 s each on 8 vCPUs (AMD EPYC, Intel Xeon).", "a search for single sites' forms with the learned potential PET-MAD-S 1.6, which only proposes structures (96 atoms): 78 s on 4 vCPUs (AMD EPYC).", "r²SCAN relaxations of one site, in our DFT code (96 atoms): 103 s on 8 vCPUs (AMD EPYC).", "a search for forms and paths with the learned potential PET-MAD-S 1.6, which only proposes structures (97 atoms): 429 s on 8 vCPUs (AMD EPYC).", "a stretch of the search for the lowest path, which is many r²SCAN relaxations and elastic bands, in our DFT code, 8 runs (97 atoms): 731 to 5,801 s each on 16 vCPUs (AMD EPYC, Intel Xeon)."]}